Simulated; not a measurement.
{"formula": "PdAu2Bi2Sb2", "space_group": "C2/m", "property": "electric field gradients and quadrupole couplings", "method": {"name": "r²SCAN+rVV10", "program": "our DFT code", "known_error": "These runs use's own PAW data, which differ from the ground state's."}, "notes": ["Spin–orbit coupling is left out, which can move the gradients at and beside Au, Bi and Sb. In our tests it moved some heavy elements' by next to nothing, and Bi's in Bi₂Se₃ by over half."], "caution": "Some of these results are doubtful; see the notes after them.", "structure": {"cell": {"a": 12.953, "b": 4.169, "c": 7.323, "beta": 119.96}, "sites": [["Pd", "2a", 0, 0, 0], ["Au", "4i", 0.1648, 0, 0.8308], ["Bi", "4i", 0.4847, 0, 0.7259], ["Sb", "4i", 0.2401, 0, 0.2807]], "relaxed_in": "r²SCAN+rVV10", "starting_structure": "a calculated one from the Alexandria database"}, "values": {"sites": {"Pd": {"Vzz_1e21_V_per_m2": -2.17, "asymmetry": 0.33, "isotope": "105Pd", "quadrupole_coupling_size_MHz": 34.6, "highest_NQR_line_MHz": 10.2}, "Au": {"Vzz_1e21_V_per_m2": 13.9, "asymmetry": 0.26, "isotope": "197Au", "quadrupole_coupling_size_MHz": 183, "highest_NQR_line_MHz": 92.7}, "Bi": {"Vzz_1e21_V_per_m2": 27.4, "asymmetry": 0.08, "Vzz_axis": "at 87° to its shortest bond (to Pd)", "isotope": "209Bi", "quadrupole_coupling_size_MHz": 280, "highest_NQR_line_MHz": 46.6}, "Sb": {"Vzz_1e21_V_per_m2": 1.86, "asymmetry": 0.16, "isotope": "121Sb", "quadrupole_coupling_size_MHz": 24.4, "highest_NQR_line_MHz": 7.28}}}, "ground_state": {"method": "r²SCAN+rVV10", "program": "our DFT code", "energy_above_hull_meV_per_atom": 91, "magnetic_order": "none"}, "notes_on_the_results": {"notes": ["The gradients are for atoms at rest. Vzz is the tensor's principal value of largest size. A coupling is the size of eQVzz/h, for the isotope's tabulated quadrupole moment Q (Stone, IAEA, INDC(NDS)-0833, 2021, and for Bi arXiv:2503.19488).", "By Löwdin's projections in our DFT code, Bi's p orbital along the axis of Vzz holds 0.96 electrons, and the two across it 1.07 each on average. These counts move charge from anions to cations, so they compare only between sites with like neighbours, and to about 0.03 electron. In our tests an imbalance of under 0.2 electron followed the gradient poorly.", "The gradient at Pd is what is left of large parts that cancel. In our repeats of gradients over 0.3 × 10²¹ V/m² that passed our other checks, our DFT code's and VASP's sizes differed by over a quarter at 3 of 36 sites of Pd.", "The gradient at Au is less sure than the known error says. Those of linear gold(I) were 11 to 38% too small, and those of square-planar gold(III) up to 1.9 mm/s off, most of all where the measured one is near zero.", "At Pd, Au and Sb, a coarser mesh of k-points may change the gradient by up to a quarter, or by 0.04 × 10²¹ V/m² where it is small.", "The remaining notes are on the crystal's structure and ground state.", "Started from a learned potential's guess instead, DFT relaxes the crystal into another form, with space group C2/m and 24.58 Å³ per atom, which is 14 meV per atom lower, and which the energy above the hull doesn't count."]}, "run_times": {"this_property": ["Our DFT code, r²SCAN+rVV10 single point with electric field gradients (7 atoms, 2,400 k-points): 45 s on 16 vCPUs (Intel Xeon).", "Our DFT code, r²SCAN+rVV10 single point with electric field gradients on a coarser k-mesh as a check (7 atoms, 1,215 k-points): 66 s on 4 vCPUs (Intel Xeon).", "Our DFT code, r²SCAN+rVV10 single point (7 atoms, 576 k-points): 10 s on 16 vCPUs (AMD EPYC).", "Together these used 19 vCPU-minutes."]}}